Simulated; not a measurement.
{"formula": "KFePt3O8", "space_group": "Cm", "property": "relaxed structure and formation energy", "method": {"name": "r²SCAN", "program": "our DFT code", "known_error": "On oxides and halides in our tests, it missed measured formation enthalpies by 0.07 eV per atom and volumes by 1% on average. Its competing phases and elements may have used any of our builds. Put on one zero, their energies agreed within 0.13 meV per atom in nine of ten, but about one magnetic run in fifty ended in another state."}, "notes": ["A learned potential took the relaxation's first steps, and DFT finished it. No distortion of lower symmetry was looked for, except any that an order of spins or orbitals brings, so the crystal may be unstable against one.", "The values with spin–orbit coupling rest on a further run, with no atom moved and the spins started along c. All the others leave it out. In our tests on six compounds, our DFT code and VASP differed by 0.01 eV per atom on average in the coupling's effect on the formation energy.", "The hull is built from a list of measured and predicted phases of these elements, in the same method. Most of those were relaxed by a learned potential and then loosely by DFT, which in a few left the potential's cell as it was.", "In our tests the cohesive energies of 22 transition metals missed by 0.4 eV per atom on average, and a compound carries its elements' errors in proportion.", "A label such as Pt1 counts that element's sites, in the structure's order.", "Our list of phases has no other structure of this formula, so none was compared.", "Its gap is called direct or indirect in the zone of the magnetic cell, which is twice as large as the crystal's primitive cell and folds its bands.", "r²SCAN can choose the wrong magnetic order, or give one to a crystal that really has none."], "caution": "Some of these results are doubtful; see the notes after them.", "values": {"formation_energy_eV_per_atom": -1.025, "energy_above_hull_meV_per_atom": 0, "cohesive_energy_eV_per_atom": 4.51, "band_gap_eV": 1.32, "gap_is_direct": false, "least_direct_gap_eV": 1.34, "density_g_per_cm3": 8.55, "volume_Å3_per_atom": 12.08, "magnetic_order": "antiferromagnetic", "kind_of_order_is_decided_in_this_method": true, "net_moment_μB_per_formula_unit": 0.0, "formation_energy_with_spin_orbit_eV_per_atom": -1.044, "band_gap_with_spin_orbit_eV": 1.29, "dimensions_of_bonding": 3, "is_polar": true, "nearest_neighbours_Å": {"Fe–O": 1.94, "Pt–O": 1.97, "K–O": 2.91}, "neighbours": {"K": "10 O at 2.91 to 3.03 Å", "Fe": "6 O at 1.94 to 2.14 Å [FeO₆ octahedron, uneven bonds, angles 78 to 103°]", "Pt1, Pt2 and Pt3": "6 O at 1.97 to 2.09 Å [PtO₆ octahedron, angles 79 to 103°]", "O1": "3 Pt (1 at 1.99 and 2 at 2.02 Å) and 1 K at 2.91 Å", "O2": "2 Pt at 2.03 Å, 1 Fe at 2.14 Å and 2 K at 3.03 Å", "O3": "1 Fe at 1.94 Å and 2 Pt at 1.99 Å", "O4 and O5": "3 Pt at 2.03 to 2.09 Å and 2 K at 2.96 Å", "O6": "3 Pt (2 at 2.00 and 1 at 2.02 Å)", "O7": "1 Pt at 1.99 Å, 2 Fe at 2.06 Å and 2 K at 2.97 Å", "O8": "1 Pt at 1.97 Å, 2 Fe at 1.98 Å and 1 K at 3.02 Å"}, "shortest_distances_of_other_pairs_Å": {"Pt–Pt": 3.07, "Fe–Pt": 3.09, "K–K": 3.12, "Fe–Fe": 3.12, "K–Pt": 3.51, "K–Fe": 3.73}, "lowest_mixture_of_other_formulas": [{"formula": "K2Pt3O7", "space_group": "Pnma", "share_of_atoms": 0.462, "formation_energy_eV_per_atom": -1.0, "structure_is_by_analogy": true}, {"formula": "PtO2", "space_group": "Pnnm", "share_of_atoms": 0.346, "formation_energy_eV_per_atom": -0.625, "structure_is_from": "the Materials Project"}, {"formula": "Fe2O3", "space_group": "R-3c", "share_of_atoms": 0.192, "formation_energy_eV_per_atom": -1.688, "structure_is_from": "the Materials Project"}], "energy_above_that_mixture_meV_per_atom": -23}, "structure": {"cell": {"a": 13.96, "b": 3.115, "c": 9.652, "beta": 131.58}, "sites": [["K", "2a", 0, 0, 0], ["Fe", "2a", 0.3343, 0, 0.184], ["Pt", "2a", 0.1342, 0, 0.4623], ["Pt", "2a", 0.6581, 0, 0.8142], ["Pt", "2a", 0.8513, 0, 0.5297], ["O", "2a", 0.0402, 0, 0.7406], ["O", "2a", 0.2815, 0, 0.919], ["O", "2a", 0.3498, 0, 0.3992], ["O", "2a", 0.3347, 0, 0.6513], ["O", "2a", 0.6565, 0, 0.3481], ["O", "2a", 0.6092, 0, 0.565], ["O", "2a", 0.7057, 0, 0.0596], ["O", "2a", 0.9475, 0, 0.2572]], "relaxed_in": "r²SCAN", "before_relaxation": {"source": "a guess, made by putting other elements into another crystal's structure, and relaxing or resizing it with learned potentials", "space_group": "Cm", "cell": {"a": 14.257, "b": 3.127, "c": 10.086, "beta": 134.66}, "sites": [["K", "2a", 0, 0, 0], ["Fe", "2a", 0.3318, 0, 0.1959], ["Pt", "2a", 0.1403, 0, 0.4808], ["Pt", "2a", 0.6635, 0, 0.826], ["Pt", "2a", 0.8472, 0, 0.5276], ["O", "2a", 0.0421, 0, 0.7348], ["O", "2a", 0.2917, 0, 0.9484], ["O", "2a", 0.3366, 0, 0.394], ["O", "2a", 0.3432, 0, 0.6559], ["O", "2a", 0.6457, 0, 0.3528], ["O", "2a", 0.658, 0, 0.6203], ["O", "2a", 0.6974, 0, 0.0548], ["O", "2a", 0.9475, 0, 0.2933]]}}, "notes_on_the_results": {"notes": ["The crystal's relaxation moved far from the starting structure.", "Through its 6 O, Fe shares edges with 2 Fe and 2 Pt, and corners with 4 Pt. Through their 6 O, Pt1 and Pt3 each share edges with 4 Pt, and corners with 2 Fe and 2 Pt (Pt–O–Pt 124 to 125°). Through its 6 O, Pt2 shares edges with 2 Fe and 2 Pt, and corners with 4 Pt (Pt–O–Pt 124 to 125°). That count leaves out K.", "The formation energy is relative to bcc K, ferromagnetic bcc Fe, fcc Pt and O₂ molecules.", "Without a U, the gap in r²SCAN of a compound with moments on an open d shell can be several times too narrow."]}, "run_times": {"relaxation_and_ground_state": ["The learned potential PET-OMat, first guess at the structure, which DFT may not use (13 atoms): 13 s on 4 vCPUs (AMD EPYC).", "Our DFT code, r²SCAN single point, 3 runs (13 atoms): from 24 s (120 k-points, light settings) to 39 s (120 k-points, spin-polarised, light settings) on 4 vCPUs (Intel Xeon), summing to 93 s.", "Our DFT code, r²SCAN single point, 13 runs (spin-polarised): from 6 s (13 atoms, 144 k-points, light settings) to 73 s (26 atoms, 140 k-points) on 16 vCPUs, summing to 5.7 min.", "Our DFT code, r²SCAN relaxation, 2 runs (spin-polarised): 19 s (26 atoms, 36 k-points, 5 steps) and 53 s (13 atoms, 135 k-points, 9 steps) on 16 vCPUs.", "Our DFT code, r²SCAN single point with band energies, 4 runs (26 atoms, spin-polarised): from 22 s (24 k-points, bands at 14 k-points) to 2.5 min (140 k-points, bands at 145 k-points) on 16 vCPUs (Intel Xeon), summing to 6.3 min.", "Our DFT code, r²SCAN+SOC single point with band energies (26 atoms, 24 k-points, bands at 14 k-points): 66 s on 16 vCPUs (Intel Xeon).", "Together these used 3.9 vCPU-hours."]}}